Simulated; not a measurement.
{"formula": "NaIO4", "space_group": "I4_1/a", "property": "lattice thermal conductivity", "of": {"temperature_K": 600}, "method": {"name": "the phonons' Boltzmann equation with three-phonon, four-phonon and isotope scattering, and wave-like tunnelling between branches, on forces from r²SCAN", "program": "The DFT code, phono3py 4.13 and FourPhonon 1.3, with our own scripts for the force constants", "known_error": "In our tests near 300 K, some in PBEsol, crystals that were too anharmonic for this method or had imaginary modes came out at 0.3 to 4 times the measured value."}, "notes": ["Wavevectors q are in the reciprocal axes of the conventional cell.", "The values leave out spin–orbit coupling.", "The remaining notes are on the crystal's structure and ground state.", "The gap in r²SCAN is typically 20 to 30% too narrow, by our tests."], "caution": "Some of these results are doubtful; see the notes after them.", "structure": {"origin_choice": 2, "cell": {"a": 5.32, "c": 11.828}, "sites": [["Na", "4a", 0, 0.25, 0.125], ["I", "4b", 0, 0.25, 0.625], ["O", "16f", 0.1519, 0.0138, 0.7066]], "relaxed_in": "r²SCAN", "starting_structure": "a measured one from the Crystallography Open Database"}, "values": {"conductivity_W_per_m_K": null}, "ground_state": {"method": "r²SCAN", "program": "dft", "energy_above_hull_meV_per_atom": 111, "magnetic_order": "none"}, "notes_on_the_results": {"notes": ["The conductivity isn't settled, since at 600 K the calculated widths of its phonons are on average 11.5% of their frequencies, and we trust this perturbation theory only up to 8%. Without four-phonon scattering, whose calculated rates are unsure once they are so high, the mean width would be 7.0%. The fitted force constants give no imaginary phonon.", "The solution itself came to 0.80 W/(m K), as a mean over directions. That and the figures below may be far off, and count as no values. In our tests, crystals that were too anharmonic mostly came out at 0.4 to 0.9 times their measured conductivities, but CuI at 4 times. The force constants were fitted to the forces in 118 randomly displaced supercells, with Born charges found by perturbation theory with r²SCAN.", "By direction, the solution came to 0.79 W/(m K) in the plane of a and b, and 0.81 along c.", "The heat capacity is 2.73 MJ/(m³ K). In displacements as large as classical thermal motion's, the cubic forces are 24% of the harmonic ones. The strongest bonds set that figure, which says little of a loosely held atom. Over all the modes, most of which carry little heat, the phonons' widths are on average 11.5% of their frequencies, and would be 7.0% without four-phonon scattering. Four-phonon collisions make 22% of the scattering of those that carry the heat.", "Half of the heat is carried by phonons below 53 cm⁻¹, and nine tenths below 263, in a spectrum that reaches 872 and whose widest gap runs from 376 to 793. Half is carried by free paths of over 2.2 nm, in modes that hold 1.8% of the heat capacity. Half is carried by phonons that are faster than 1.9 km/s, and half by those that live longer than 1.1 ps. These medians follow whichever modes still carry the heat, so more scattering can raise them.", "By frequency, in steps of 50 cm⁻¹ from zero, the shares of the heat are 46, 31, 5, 4, 2, 5 and 3%, with 4% above 350. By branch, counted from the lowest at each wavevector, the first 6 carry 20, 24, 24, 4, 4 and 3%, and the other 30 together 20%.", "These are the 8 modes with the largest shares of the heat on this mesh of 810 wavevectors, each with its number of equivalent wavevectors, its frequency, speed and lifetime, and their joint share: branch 3 at q = (1/9, 0, 0), ×4, 27 cm⁻¹, 3.8 km/s, 5.0 ps, 4.1%; branch 3 at q = (1/9, 0, 1/5), ×8, 33 cm⁻¹, 3.5 km/s, 2.6 ps, 2.9%; branch 2 at q = (1/9, 1/9, 0), ×4, 21 cm⁻¹, 2.5 km/s, 10 ps, 2.9%; branch 3 at q = (0, 0, 1/5), ×2, 20 cm⁻¹, 3.5 km/s, 6.8 ps, 1.8%; branch 2 at q = (1/9, 0, 0), ×4, 14 cm⁻¹, 2.0 km/s, 7.4 ps, 1.7%; branch 1 at q = (1/9, 0, 1/5), ×8, 17 cm⁻¹, 1.9 km/s, 5.0 ps, 1.7%; branch 2 at q = (1/9, 0, 1/5), ×8, 19 cm⁻¹, 2.2 km/s, 3.6 ps, 1.6%; branch 3 at q = (1/9, 1/9, 1/5), ×8, 41 cm⁻¹, 3.4 km/s, 1.7 ps, 1.6%. The modes nearest Γ also stand for the longer waves that the mesh misses, so their shares, and those of the lowest frequencies, depend on the mesh. The four-phonon rates are sampled at random, so the lifetime and share of a mode that is scattered mostly that way can be far off.", "It would be 33% higher without four-phonon scattering, the same with one isotope of each element, and the same by relaxation times, which treat every collision as resisting the flow. Tunnelling between modes gives 46% of it, or 0.37 W/(m K), which is left out of the shares of the heat above. Our own correction for the longest sound waves, which phono3py's mesh samples poorly, gives 5% of the conductivity. In grains of 100 nm, whose walls scatter every phonon, it is 0.78 W/(m K), or 98% as much. That includes 0.37 W/(m K) of tunnelling, which was calculated again with the walls' scattering added to the modes' widths. Of the heat in those grains, tunnelling aside, half is carried below 54 cm⁻¹ and nine tenths below 269, and the lowest three branches carry 67%. With tunnelling, the conductivity within such a grain is 0.77 W/(m K) along a, 0.77 along b and 0.80 along c. Tunnelling isn't calculated again for the mean values without four-phonon scattering and with one isotope of each element, but is held at 0.37 W/(m K).", "By the fitted force constants, the lowest optical mode at Γ is 98 cm⁻¹, moving the atoms mostly along c, with 69% of its kinetic energy on I, 17% on O and 14% on Na; and the lowest mode of the waves that double the cell, at the zone-boundary point q = (0, 0, 1), is 46 cm⁻¹, moving the atoms mostly perpendicular to c, with 58% of its kinetic energy on I, 31% on O and 10% on Na. A mode can be low because its atoms are heavy, so these shares needn't show which atom is held most loosely.", "At 600 K its phonons are strongly damped. Heat then also shifts their frequencies, which is left out, and can change the value by a third or more.", "A separate calculation of its harmonic spectrum, by frozen waves, found no imaginary mode at its own wavevectors."]}, "run_times": {"this_property": ["Drawing of randomly displaced supercells: 2 s on 4 vCPUs (AMD EPYC).", "r²SCAN single point, 102 runs: from 10 s (36 atoms, 4 k-points) to 27 s (48 atoms, 2×2×2 k-mesh) on 4 vCPUs (AMD EPYC), summing to 32 min.", "r²SCAN single point, 20 runs: from 7 s (36 atoms, 18 k-points) to 13 s (60 atoms, 2×2×2 k-mesh) on 16 vCPUs (AMD EPYC), summing to 3.2 min.", "r²SCAN DFPT permittivity and Born charges with their ground state (12 atoms, 5×5×5 k-mesh, further k-points of its own for the field's response): 14 s on 16 vCPUs (AMD EPYC).", "phono3py and FourPhonon, phonon Boltzmann transport with three-phonon scattering and randomly sampled four-phonon processes, after a fit of force constants to given forces (12 atoms, 810 three-phonon q-points): 4.9 min on 16 vCPUs (AMD EPYC).", "Together these used 4.4 vCPU-hours."]}}